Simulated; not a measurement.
{"material": "Cu₂Sb on Si(110)", "family": "metallic compounds on silicon and germanium", "design": {"semiconductor": "Si", "face": "(110)", "contact": "Cu2Sb"}, "name": "Cu₂Sb on Si(110)", "semiconductor": "Si", "semiconductor_face": "(110)", "contact": "Cu2Sb", "contact_structure": "relaxed from COD 9008317", "contact_space_group": "P4/nmm", "spin": "none, so any magnetic order is left out", "terminating_element": null, "segregated_element": null, "method": "Periodic cells of alternating semiconductor and contact, each with two interfaces and its own orientation of the contact, which takes the strain. The learned potential PET-MAD chose each cell's endings and arrangement. Our DFT code then relaxed all but the semiconductor's middle in r²SCAN (PAW, 480 eV). A barrier joins r²SCAN's Fermi level to the bulk's HSE06 band edges through the electrostatic potential in that middle, with spin–orbit coupling in the valence edge. It and the interface energy are means of the cell's two interfaces. The interface energy is against the bulk semiconductor and the strained contact, whose strain energy is the learned potential's, at the chemical potentials given, which are in the middle of any range that is left free, and against the pure element for any added atoms. That with no reservoir has each cell at the potentials that favour it least, of those that the two crystals allow. A relaxation has settled once its forces are under 0.12 eV/Å and the next step promises under 0.03 eV, or once they are under 0.35 eV/Å and two steps have gained under 0.03 eV.", "check_against_measurements": {"summary": "This method failed its comparison with measurements on such contacts. Against published barriers of 12 compound contacts on Si and Ge, half of them sputtered nitrides and most with one reading, it was 0.30 eV off (root mean square). The difference between two contacts was 0.36 eV off, which is worse than the 0.26 eV of predicting none, and had the right sign in only 7 of 18 pairs that differ by 0.2 eV or more. Three of the nitrides, including the worst miss, had an amorphous layer at the interface, which the calculation lacks, but it fails without them too. SiGe and interface energies are unchecked. So these values are this method's, and aren't known to be a real contact's.", "properties": {}}, "notes": ["with one cell, the barrier is that of the arrangement found, and another search could give a different one", "every interface is clean and at 0 K; the search lets the outer 3 to 4 Å of each crystal mix, which for a reactive metal can take up most or all of the contact, as that may be only 11 Å thick", "the search is short and can miss the lowest arrangement, and the barriers have no image lowering or band bending", "the k-mesh is shifted to leave out the zone's centre, so states at a band's very edge aren't sampled; a negative barrier means that the Fermi level lies in the band, and its size is rough", "VASP supplied the band edges' small steps from the k-mesh to the true extrema, and the spin–orbit shift"], "electron_barrier_eV": 0.58, "hole_barrier_eV": 0.54, "hse06_band_gap_eV": 1.12, "interface_energy_J_per_m2": 0.72, "interface_energy_with_no_reservoir_J_per_m2": 0.72, "values_are": "means over the cells", "cells_without_a_result": 0, "barrier_standard_error_eV": 0.14, "barrier_standard_error_is": "from the 0.14 eV by which such a contact's cells usually scatter", "chemical_potentials_against_the_elements_eV": {"Si": 0.0, "Cu": 0.03, "Sb": 0.03}, "cells": [{"contact_face": "(001)", "contact_strains_percent": [1.9, -3.9], "area_angstrom2": 62.8, "formula": "Cu34Sb24Si78", "electron_barrier_eV": 0.58, "hole_barrier_eV": 0.54, "interface_energy_J_per_m2": 0.72, "k_mesh": [6, 2, 1], "largest_force_eV_per_angstrom": 0.033, "relaxation_settled": true, "thickest_mixed_layer_angstrom": 0.0, "contact_atoms": 58, "contact_atoms_over_3.6_angstrom_from_the_semiconductors": 48, "structure_from_the_learned_potential": {"lattice_angstrom": [[0.0, 5.44, 0.0], [-11.539, 0.0, 0.0], [4.767, 2.509, 42.29]], "species": ["Cu", "Cu", "Cu", "Sb", "Cu", "Sb", "Sb", "Sb", "Sb", "Sb", "Sb", "Cu", "Sb", "Si", "Si", "Si", "Si", "Si", "Si", "Si", "Si", "Si", "Si", "Si", "Si", "Si", "Si", "Si", "Si", "Si", "Si", "Si", "Si", "Si", "Si", "Si", "Si", "Si", "Si", "Si", "Si", "Si", "Si", "Si", "Si", "Si", "Si", "Si", "Si", "Si", "Si", "Si", "Si", "Si", "Si", "Si", "Si", "Si", "Si", "Si", "Si", "Si", "Si", "Si", "Si", "Si", "Si", "Si", "Si", "Si", "Si", "Si", "Si", "Si", "Si", "Si", "Si", "Si", "Si", "Si", "Si", "Si", "Si", "Si", "Si", "Si", "Si", "Si", "Si", "Si", "Si", "Sb", "Cu", "Sb", "Sb", "Sb", "Sb", "Sb", "Sb", "Cu", "Sb", "Cu", "Cu", "Cu", "Cu", "Cu", "Cu", "Cu", "Cu", "Cu", "Cu", "Cu", "Cu", "Cu", "Cu", "Cu", "Sb", "Sb", "Sb", "Sb", "Sb", "Sb", "Sb", "Sb", "Cu", "Cu", "Cu", "Cu", "Cu", "Cu", "Cu", "Cu", "Cu", "Cu", "Cu", "Cu"], "cartesian_positions_angstrom": [[-9.518, 4.908, -16.419], [-3.811, 4.844, -16.429], [-6.629, 2.159, -16.397], [-3.773, 2.172, -16.428], [-0.91, 2.132, -16.312], [-6.755, 4.837, -16.308], [-9.535, 2.21, -16.166], [-0.694, 4.797, -16.198], [-3.863, 5.334, -13.85], [-6.18, 1.657, -13.829], [-1.575, 1.588, -13.76], [-11.318, 5.19, -13.692], [-8.824, 0.54, -13.177], [-11.393, 4.049, -11.702], [-5.856, 2.905, -11.567], [-3.828, 4.096, -11.559], [-1.843, 2.815, -11.53], [-9.543, 2.556, -11.473], [-7.853, 4.174, -11.453], [-11.488, 5.37, -9.69], [-1.869, 1.341, -9.68], [-5.801, 1.416, -9.68], [-3.851, 0.066, -9.67], [-7.701, 0.016, -9.51], [-9.617, 1.337, -9.502], [-1.915, 2.706, -7.736], [-3.835, 4.097, -7.744], [-0.008, 4.083, -7.711], [-5.751, 2.723, -7.707], [-9.625, 2.739, -7.638], [-7.674, 4.065, -7.636], [-1.927, 1.37, -5.783], [-9.62, 1.351, -5.748], [-5.748, 1.359, -5.776], [-0.012, 0.0, -5.778], [-7.682, 0.014, -5.748], [-3.834, -0.01, -5.787], [0.0, 4.08, -3.846], [-7.693, 4.08, -3.846], [-3.846, 4.08, -3.846], [-9.616, 2.72, -3.846], [-5.77, 2.72, -3.846], [-1.923, 2.72, -3.846], [-9.616, 1.36, -1.923], [-5.77, 1.36, -1.923], [-1.923, 1.36, -1.923], [-7.693, 0.0, -1.923], [-3.846, 0.0, -1.923], [0.0, 0.0, -1.923], [-7.693, 4.08, 0.0], [-3.846, 4.08, 0.0], [0.0, 4.08, 0.0], [-5.77, 2.72, 0.0], [-1.923, 2.72, 0.0], [-9.616, 2.72, 0.0], [-5.77, 1.36, 1.923], [-1.923, 1.36, 1.923], [-9.616, 1.36, 1.923], [-3.846, 0.0, 1.923], [0.0, 0.0, 1.923], [-7.693, 0.0, 1.923], [-3.846, 4.08, 3.846], [0.0, 4.08, 3.846], [-7.693, 4.08, 3.846], [-1.923, 2.72, 3.846], [-9.616, 2.72, 3.846], [-5.77, 2.72, 3.846], [-1.918, 1.367, 5.785], [-9.634, 1.356, 5.776], [-5.765, 1.344, 5.746], [-0.012, -0.012, 5.785], [-7.705, 0.006, 5.75], [-3.834, -0.002, 5.779], [-7.713, 4.055, 7.638], [-5.764, 2.73, 7.636], [-3.839, 4.071, 7.709], [-9.637, 2.711, 7.711], [-11.543, 4.088, 7.736], [-1.924, 2.697, 7.744], [-7.713, 0.021, 9.498], [-5.796, 1.342, 9.512], [-1.946, 1.294, 9.675], [-3.897, 5.383, 9.678], [-11.506, 0.018, 9.677], [-9.583, 1.426, 9.693], [-5.957, 2.627, 11.452], [-7.647, 4.243, 11.47], [-11.484, 3.987, 11.531], [-1.931, 2.708, 11.561], [-3.958, 3.897, 11.568], [-9.496, 2.747, 11.704], [-6.933, 0.821, 13.174], [-9.418, 1.623, 13.705], [-11.218, 5.22, 13.761], [-4.288, 5.144, 13.828], [-1.974, 1.466, 13.849], [-10.357, 2.004, 16.206], [-7.674, 4.592, 16.156], [-4.869, 1.961, 16.306], [-10.557, 4.669, 16.316], [-1.865, 4.625, 16.424], [-4.738, 4.637, 16.396], [-1.898, 1.955, 16.424], [-7.648, 1.893, 16.418], [-3.392, 3.263, 18.134], [-0.331, 0.614, 18.051], [-9.081, 3.331, 18.105], [-6.263, 0.523, 18.066], [-3.385, 0.6, 18.112], [-0.33, 3.267, 18.083], [-9.094, 0.535, 18.062], [-6.273, 3.324, 18.1], [-1.858, 4.654, 19.629], [-10.492, 1.933, 19.749], [-7.672, 4.654, 19.734], [-4.851, 1.925, 19.705], [-4.799, 4.654, 19.943], [-1.838, 1.927, 19.888], [-10.528, 4.663, 19.972], [-7.676, 1.921, 19.938], [-1.919, 4.652, 22.289], [-10.504, 1.943, 22.406], [-7.643, 4.644, 22.371], [-4.783, 1.944, 22.345], [-4.776, 4.648, 22.571], [-1.963, 1.941, 22.542], [-10.52, 4.655, 22.654], [-7.601, 1.933, 22.582], [-3.357, 3.34, 24.208], [-0.532, 0.598, 24.136], [-9.004, 3.25, 24.253], [-6.181, 0.541, 24.2], [-3.366, 0.544, 24.173], [-0.525, 3.273, 24.159], [-9.004, 0.608, 24.223], [-6.197, 3.332, 24.245]]}, "structure_relaxed_in_r2scan": {"lattice_angstrom": [[0.0, 5.44, 0.0], [-11.539, 0.0, 0.0], [4.765, 2.51, 42.349]], "species": ["Cu", "Cu", "Cu", "Sb", "Cu", "Sb", "Sb", "Sb", "Sb", "Sb", "Sb", "Cu", "Sb", "Si", "Si", "Si", "Si", "Si", "Si", "Si", "Si", "Si", "Si", "Si", "Si", "Si", "Si", "Si", "Si", "Si", "Si", "Si", "Si", "Si", "Si", "Si", "Si", "Si", "Si", "Si", "Si", "Si", "Si", "Si", "Si", "Si", "Si", "Si", "Si", "Si", "Si", "Si", "Si", "Si", "Si", "Si", "Si", "Si", "Si", "Si", "Si", "Si", "Si", "Si", "Si", "Si", "Si", "Si", "Si", "Si", "Si", "Si", "Si", "Si", "Si", "Si", "Si", "Si", "Si", "Si", "Si", "Si", "Si", "Si", "Si", "Si", "Si", "Si", "Si", "Si", "Si", "Sb", "Cu", "Sb", "Sb", "Sb", "Sb", "Sb", "Sb", "Cu", "Sb", "Cu", "Cu", "Cu", "Cu", "Cu", "Cu", "Cu", "Cu", "Cu", "Cu", "Cu", "Cu", "Cu", "Cu", "Cu", "Sb", "Sb", "Sb", "Sb", "Sb", "Sb", "Sb", "Sb", "Cu", "Cu", "Cu", "Cu", "Cu", "Cu", "Cu", "Cu", "Cu", "Cu", "Cu", "Cu"], "cartesian_positions_angstrom": [[-9.506, 4.91, -16.484], [-3.833, 4.862, -16.509], [-6.636, 2.152, -16.448], [-3.759, 2.181, -16.452], [-0.931, 2.119, -16.358], [-6.758, 4.829, -16.286], [-9.526, 2.215, -16.2], [-0.68, 4.783, -16.196], [-3.867, 5.318, -13.878], [-6.182, 1.656, -13.834], [-1.566, 1.571, -13.768], [-11.312, 5.159, -13.679], [-8.822, 0.522, -13.144], [-11.399, 4.042, -11.684], [-5.847, 2.896, -11.563], [-3.83, 4.098, -11.558], [-1.856, 2.81, -11.531], [-9.542, 2.544, -11.461], [-7.838, 4.16, -11.436], [-11.488, 5.369, -9.686], [-1.872, 1.338, -9.685], [-5.806, 1.414, -9.676], [-3.854, 0.066, -9.674], [-7.703, 0.014, -9.505], [-9.62, 1.332, -9.492], [-1.917, 2.703, -7.74], [-3.838, 4.096, -7.751], [-0.012, 4.083, -7.711], [-5.752, 2.722, -7.708], [-9.625, 2.742, -7.635], [-7.673, 4.067, -7.631], [-1.928, 1.371, -5.784], [-9.62, 1.352, -5.749], [-5.748, 1.359, -5.778], [-0.011, 0.001, -5.78], [-7.681, 0.013, -5.746], [-3.833, -0.014, -5.789], [0.0, 4.08, -3.846], [-7.693, 4.08, -3.846], [-3.846, 4.08, -3.846], [-9.616, 2.72, -3.846], [-5.77, 2.72, -3.846], [-1.923, 2.72, -3.846], [-9.616, 1.36, -1.923], [-5.77, 1.36, -1.923], [-1.923, 1.36, -1.923], [-7.693, 0.0, -1.923], [-3.846, 0.0, -1.923], [0.0, 0.0, -1.923], [-7.693, 4.08, 0.0], [-3.846, 4.08, 0.0], [0.0, 4.08, 0.0], [-5.77, 2.72, 0.0], [-1.923, 2.72, 0.0], [-9.616, 2.72, 0.0], [-5.77, 1.36, 1.923], [-1.923, 1.36, 1.923], [-9.616, 1.36, 1.923], [-3.846, 0.0, 1.923], [0.0, 0.0, 1.923], [-7.693, 0.0, 1.923], [-3.846, 4.08, 3.846], [0.0, 4.08, 3.846], [-7.693, 4.08, 3.846], [-1.923, 2.72, 3.846], [-9.616, 2.72, 3.846], [-5.77, 2.72, 3.846], [-1.917, 1.374, 5.788], [-9.634, 1.359, 5.779], [-5.765, 1.346, 5.744], [-0.011, -0.01, 5.782], [-7.704, 0.008, 5.748], [-3.831, 0.001, 5.777], [-7.713, 4.056, 7.632], [-5.761, 2.732, 7.628], [-3.84, 4.077, 7.705], [-9.64, 2.717, 7.708], [-11.545, 4.096, 7.736], [-1.926, 2.704, 7.748], [-7.714, 0.027, 9.487], [-5.797, 1.346, 9.501], [-1.948, 1.295, 9.67], [-3.9, 5.386, 9.672], [-11.506, 0.023, 9.678], [-9.58, 1.43, 9.682], [-5.936, 2.64, 11.429], [-7.64, 4.255, 11.455], [-11.49, 3.989, 11.52], [-1.926, 2.706, 11.551], [-3.945, 3.904, 11.556], [-9.497, 2.756, 11.68], [-6.924, 0.84, 13.134], [-9.41, 1.644, 13.678], [-11.199, 5.228, 13.756], [-4.286, 5.145, 13.822], [-1.967, 1.476, 13.862], [-10.36, 2.011, 16.178], [-7.669, 4.582, 16.167], [-4.88, 1.976, 16.27], [-10.589, 4.672, 16.35], [-1.868, 4.619, 16.439], [-4.759, 4.65, 16.423], [-1.895, 1.941, 16.482], [-7.657, 1.888, 16.443], [-3.422, 3.261, 18.137], [-0.3, 0.614, 18.075], [-9.088, 3.325, 18.12], [-6.27, 0.532, 18.075], [-3.41, 0.609, 18.113], [-0.304, 3.275, 18.11], [-9.101, 0.536, 18.062], [-6.274, 3.309, 18.12], [-1.866, 4.667, 19.602], [-10.49, 1.935, 19.772], [-7.674, 4.652, 19.733], [-4.858, 1.921, 19.711], [-4.802, 4.652, 19.963], [-1.852, 1.941, 19.889], [-10.503, 4.662, 20.014], [-7.682, 1.913, 19.969], [-1.907, 4.662, 22.288], [-10.504, 1.936, 22.447], [-7.612, 4.645, 22.375], [-4.792, 1.952, 22.348], [-4.772, 4.654, 22.6], [-1.97, 1.946, 22.55], [-10.53, 4.65, 22.713], [-7.592, 1.935, 22.607], [-3.349, 3.339, 24.23], [-0.562, 0.603, 24.165], [-8.976, 3.253, 24.269], [-6.175, 0.546, 24.218], [-3.35, 0.557, 24.183], [-0.554, 3.275, 24.188], [-8.978, 0.601, 24.241], [-6.196, 3.327, 24.277]]}}], "run_times": ["structure search with the learned potential PET-MAD, 2 runs (136 to 140 atoms): 785 to 789 s each on 16 vCPUs (AMD EPYC).", "r²SCAN relaxation in our DFT code (136 atoms): 256 s on 16 vCPUs (AMD EPYC).", "r²SCAN single point in our DFT code (136 atoms): 565 s on 16 vCPUs (AMD EPYC)."]}